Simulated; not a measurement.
{"formula": "HoAu3Al7", "space_group": "R-3c", "property": "surface energy and work function", "of": {"face": "(0 0 0 1)", "terminations": ["Ho, with 3 Al at 0.62 Å beneath it as cut", "3 Al, with Au3Al at 1.13 Å beneath it as cut"]}, "method": {"name": "r²SCAN on a slab", "program": "our DFT code", "known_error": "In our r²SCAN tests, work functions were 0.2 eV too low on average and up to 0.7 (37 faces of 16 crystals), and five elements' mean surface energies within 21% of measurement; compounds' are untested."}, "notes": ["The surface stress is rough: in our test on one face of a metal, it went from 0.8 to 1.9 N/m with the mesh and the thickness.", "The cut breaks 16.1 Al–Al (2.86 to 2.87 Å), 10.7 Au–Al (2.57 Å), 10.7 Ho–Al (3.29 to 3.36 Å) and 5.4 Ho–Au (3.22 Å) bonds per nm², for the two new faces together.", "The slab's two sides differ, so its energy and stress are their means, and any pair of numbers is in the order of the terminations.", "The slab is bare and stoichiometric. A learned potential (PET-OMat) chose its cut and starting positions, from which r²SCAN relaxed it, with its middle held. A reconstruction may have been missed, and no other thickness was tried.", "The values leave out spin–orbit coupling.", "The remaining notes are on the crystal's structure and ground state.", "Ho is calculated as trivalent, with its 4f electrons held in the core, so their moment and levels are left out. Its PAW file is pslibrary's, regenerated with an added f projector that was set by agreement with VASP.", "The ground state's values with spin–orbit coupling are our DFT code's without it, plus the changes that VASP finds in r²SCAN, since our DFT code can't add it with our PAW files that hold 4f electrons in the core."], "values": {"mean_surface_energy_J_per_m2": 1.64, "work_function_eV": [3.67, 4.34], "mean_tensile_surface_stress_averaged_over_directions_N_per_m": 1.3, "outer_atoms_move_out_from_slab_middle_A": [{"Ho": -0.23}, {"Al": -0.18}]}, "structure": {"cell": {"a": 8.04, "c": 20.932}, "sites": [["Ho", "6b", 0, 0, 0], ["Au", "18e", 0.3255, 0, 0.25], ["Al", "6a", 0, 0, 0.25], ["Al", "36f", 0.01, 0.2052, 0.1371]], "relaxed_in": "r²SCAN", "starting_structure": "a measured one from the Crystallography Open Database", "slab": {"atoms": 44, "thickness_A": 14.0, "surface_cell": {"a": 8.04, "b": 8.04, "gamma": 120.0}}}, "ground_state": {"method": "r²SCAN", "program": "our DFT code", "energy_above_hull_meV_per_atom": 0, "magnetic_order_without_4f_moments": "none"}, "notes_on_the_results": {"notes": ["Another cut of this face gives 1.63 J/m²."]}, "run_times": {"this_property": ["The learned potential PET-OMat, first guess at the structure, which DFT may not use (22 atoms): 7 s on 4 vCPUs (Intel Xeon).", "The learned potential PET-OMat, screening and relaxations of candidate slabs, 4 runs (at most 112 atoms): from 1.7 min (1 face) to 4.5 min (14 faces) on 16 vCPUs, summing to 11 min.", "Our DFT code, r²SCAN relaxation in a fixed cell, 6 runs (cell with vacuum): from 98 s (44 atoms, 25 k-points, 5 steps) to 8.5 min (88 atoms, 15 k-points, 8 steps) on 16 vCPUs (Intel Xeon), summing to 20 min.", "Our DFT code, r²SCAN single point, 11 runs: from 51 s (22 atoms, 490 k-points) to 6.1 min (88 atoms, 28 k-points, cell with vacuum) on 16 vCPUs (Intel Xeon), summing to 30 min.", "Together these used 16 vCPU-hours.", "These runs were for 6 cuts of its faces together."]}}